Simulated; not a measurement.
{"reaction": "W(NtBu)2(NMe2)2 + HF → W(NtBu)2F(NMe2) + HNMe2", "what": "Exchange of NMe2 in bis(tert-butylimido)bis(dimethylamido)tungsten (BTBMW) with HF, in the gas", "ligands": {"NtBu": "tert-butylimido", "NMe2": "dimethylamido"}, "about": "Each species is calculated as one uncharged molecule in vacuum, in its lowest form found, whatever its form in a real solid, liquid or vapour. Molecules are chosen to fill series, and some have never been made.", "series": ["Exchange of NMe2 in W(NtBu)2(NMe2)2 with a co-reactant, in the gas"], "method": {"program": "The DFT code, in Gaussian basis sets, with all electrons and scalar relativity (X2C).", "structures": "Shapes, conformers and spins were searched with the learned potential OrbMol-v2. The lowest few of each spin were then relaxed in PBE0-D3(BJ), which also gave the harmonic vibrations. That used x2c-TZVPPall on C and H, and the energies' basis on other atoms.", "energies": "Single points on those structures, each with a search for lower electronic states, in x2c-TZVPPall (quadruple zeta from K on) with added diffuse functions, and with no counterpoise correction. Open shells are unrestricted, and so is a singlet where that lowers it. Each species has the spin that is lowest in ωB97M-V, which is the main method. ωB97M(2) is a double hybrid.", "thermal_terms": "An ideal gas at 1 bar, of rigid rotors with PBE0-D3(BJ)'s unscaled harmonic vibrations. The entropy of modes under about 100 cm⁻¹ is damped by Grimme's formula. Only one conformer counts, so entropies and free energies of floppy molecules are rough. All the methods share these terms, and the spin–orbit shift.", "charges_and_bond_orders": "Intrinsic charges and spin populations come from the DFT code's own form of intrinsic atomic orbitals, and bond orders are Wiberg–Mayer indices in similar orbitals.", "spin_orbit_coupling": "Its shift is that of self-consistent two-component PBE0, in a triple-zeta basis with spin–orbit core potentials on heavy atoms. A light degenerate radical has its first-order lowering instead, and a free F, Cl or Br atom has its hydride's shift plus that lowering (an atom's from the DFT code's built-in PBE atom)."}, "check_against_measurements": "This reaction counts as unchecked, as the check had too few cases like it. On 30 measured exchange enthalpies (nearly all the mean, per ligand, of replacing all of a centre's halides, methyls or hydrides with HF or water), ωB97M-V is off by a mean of 5 kJ/mol (11%), and passes the marks that were set beforehand.", "check_of_the_search": "Of 139 random reactions that were searched again, with 2.5 times the effort and other random starts, 0 of 263 species and 2 of 32 saddles came out over 4 kJ/mol lower. The largest fall in a barrier was 41 kJ/mol (13%). The reaction enthalpies moved by a mean of 0.1 kJ/mol (0.04%). That leaves out 1 whose repeat hadn't ended.", "products_less_reactants": {"enthalpy_at_298_K_kJ_per_mol": {"ωB97M-V": -54.8, "PBE0-D3(BJ)": -49.5, "r²SCAN-D4": -59.3, "ωB97M(2)": -47.0}, "agreement": "The 4 values agree on its sign. They span 12 kJ/mol, or 23% of ωB97M-V's.", "its_parts_kJ_per_mol": {"ωB97M-V electronic energy": -61.0, "spin–orbit shift": 0.7, "PBE0-D3(BJ) zero-point energy": 10.6, "heating to 298 K": -5.1}, "PBE0-D3(BJ)_entropy_at_298_K_J_per_mol_K": 25, "ωB97M-V_Gibbs_energy_at_1_bar_kJ_per_mol": {"298 K": -62, "500 K": -69, "700 K": -75}, "D3(BJ)_dispersion's_part_of_PBE0's_value_kJ_per_mol": 15.3}, "barrier": {"path": "One step, in the reactant's spin, in which one molecule of the co-reactant binds to the centre, and passes a hydrogen to the leaving ligand's donor atom. No other mechanism was searched, and one may be faster. Any complex of the two reactants isn't calculated here. Where a Lewis acid meets a base such as NH3 or H2O, the barrier from their complex can be higher by 100 kJ/mol or more.", "search": "It's the lowest found in 48 tries with the learned potential OrbMol-v2, refined in PBE0-D3(BJ). Only the potential's own saddle, which lies close by, was followed downhill to both sides.", "check_against_measurements": "This kind of step is unchecked, as the check had no such case. A check on 9 measured activation energies (of β-hydride elimination from alkyls of B, Al and Ga, and of the decay of SiH4, Si2H6 and GeH4) missed its marks, as only 5 gave a saddle in PBE0. With ωB97M-V added for such saddles, 9 of the same cases give one, and ωB97M-V is off by a mean of 10 kJ/mol (6.3%), and most on Si2H6, whose saddle lies under its products. Its changes between like molecules are 83% off, and too few are clear for a verdict.", "notes": ["The saddle lies below the separate reactants, which first bind to each other."], "from_the_separate_reactants_to_the_saddle_without_tunnelling": {"enthalpy_at_298_K_kJ_per_mol": {"ωB97M-V": -25.5, "PBE0-D3(BJ)": -26.8, "r²SCAN-D4": -36.6, "ωB97M(2)": -26.9}, "agreement": "The 4 values agree on its sign. They span 11 kJ/mol, or 44% of ωB97M-V's.", "its_parts_kJ_per_mol": {"ωB97M-V electronic energy": -23.3, "spin–orbit shift": 0.3, "PBE0-D3(BJ) zero-point energy": 4.0, "heating to 298 K": -6.4}, "PBE0-D3(BJ)_entropy_at_298_K_J_per_mol_K": -162, "ωB97M-V_Gibbs_energy_at_1_bar_kJ_per_mol": {"298 K": 23, "500 K": 56, "700 K": 88}, "D3(BJ)_dispersion's_part_of_PBE0's_value_kJ_per_mol": -11.9}, "saddle_in_PBE0-D3(BJ)": {"imaginary_wavenumber_cm⁻¹": 328, "breaking": [{"bond": "F–H", "length_Å": 1.134, "order": 0.38}, {"bond": "W–N", "length_Å": 2.105, "order": 0.57}], "forming": [{"bond": "N–H", "length_Å": 1.271, "order": 0.44}, {"bond": "W–F", "length_Å": 2.652, "order": 0.09}], "moving_hydrogen's_intrinsic_charge_e": 0.37, "centre's_intrinsic_charge_e": 1.5, "atoms_Å": "W 0.000 0.000 0.000; C 1.400 2.697 2.307; C 2.097 1.400 1.902; C 2.395 0.557 3.142; C 3.394 1.713 1.158; N 1.247 0.645 1.035; H 0.450 2.478 2.797; H 1.202 3.316 1.431; H 2.025 3.267 2.999; H 2.852 -0.389 2.852; H 3.073 1.086 3.816; H 1.470 0.338 3.679; H 3.186 2.295 0.258; H 3.895 0.789 0.866; H 4.072 2.286 1.795; C 0.112 3.330 -1.700; C -1.164 2.601 -1.283; C -1.839 3.339 -0.128; C -2.121 2.507 -2.471; N -0.836 1.274 -0.853; H 0.814 3.371 -0.866; H 0.595 2.806 -2.527; H -0.113 4.349 -2.021; H -2.739 2.809 0.187; H -1.164 3.403 0.726; H -2.120 4.350 -0.430; H -1.653 1.963 -3.294; H -2.397 3.502 -2.825; H -3.031 1.976 -2.185; C 2.158 -0.450 -2.141; N 0.947 -1.023 -1.577; C 0.027 -1.474 -2.611; H 1.945 0.466 -2.703; H 2.858 -0.208 -1.342; H 2.633 -1.166 -2.821; H -0.315 -0.641 -3.233; H -0.847 -1.945 -2.157; H 0.512 -2.217 -3.254; C -1.128 -1.666 2.189; N -1.419 -0.867 1.015; C -2.834 -0.594 0.897; H -0.067 -1.895 2.246; H -1.672 -2.616 2.140; H -1.441 -1.142 3.101; H -3.040 -0.008 0.005; H -3.206 -0.044 1.772; H -3.397 -1.534 0.838; F 1.067 -2.407 0.317; H 1.157 -1.923 -0.704"}}, "rates": {"method": "Transition-state theory for this one path, with no tunnelling or recrossing, for a free precursor molecule in 100 Pa of the co-reactant. It's capped where the step or its reverse would outrun the collisions of hard spheres 5 Å across. Where the two bind by over about 90 kJ/mol, most of the precursor can be held as their complex, and reacts more slowly than this. It's the forward rate alone, in the high-pressure limit, so a small molecule at a reactor's pressure can be far slower, and a surface far faster. The rates aren't checked against measurements, and an error of 10 kJ/mol changes one 8-fold at 300 °C. The methods share their entropies, whose error can be tenfold too, and isn't in the spread.", "200 °C": {"log10_of_the_rate_per_s": {"ωB97M-V": 4.3, "PBE0-D3(BJ)": 4.5, "r²SCAN-D4": 5.6, "ωB97M(2)": 4.5}, "spread_across_methods_in_powers_of_ten": 1.2, "in_ωB97M-V": {"set_by": "the saddle", "ΔH_kJ_per_mol": -27, "log10_of_the_prefactor_of_exp(−ΔH/RT)_per_s": 1.4}}, "300 °C": {"log10_of_the_rate_per_s": {"ωB97M-V": 3.9, "PBE0-D3(BJ)": 4.0, "r²SCAN-D4": 4.9, "ωB97M(2)": 4.1}, "spread_across_methods_in_powers_of_ten": 1.0, "in_ωB97M-V": {"set_by": "the saddle", "ΔH_kJ_per_mol": -27, "log10_of_the_prefactor_of_exp(−ΔH/RT)_per_s": 1.4}}, "400 °C": {"log10_of_the_rate_per_s": {"ωB97M-V": 3.6, "PBE0-D3(BJ)": 3.7, "r²SCAN-D4": 4.5, "ωB97M(2)": 3.7}, "spread_across_methods_in_powers_of_ten": 0.9, "in_ωB97M-V": {"set_by": "the saddle", "ΔH_kJ_per_mol": -27, "log10_of_the_prefactor_of_exp(−ΔH/RT)_per_s": 1.5}}}, "species": [{"species": "W(NtBu)2(NMe2)2", "name": "bis(tert-butylimido)bis(dimethylamido)tungsten (BTBMW)", "formula": "C12H30N4W", "spin": "singlet", "starts_relaxed": {"by the learned potential": 48, "by DFT, until clearly higher": 2}, "in_PBE0-D3(BJ)": {"bonds_to_the_centre": [{"ligand": "NtBu", "count": 2, "distances_Å": {"W–N": 1.756}, "bond_order": 1.8, "relaxed_force_constant_N_per_m": 722, "ligand's_intrinsic_charge_e": -0.45}, {"ligand": "NMe2", "count": 2, "distances_Å": {"W–N": 1.961}, "bond_order": 0.89, "relaxed_force_constant_N_per_m": 376, "ligand's_intrinsic_charge_e": -0.29}], "angles_degrees": {"N–W–N": [107, 112, 116]}, "centre's_charge_e": {"intrinsic": 1.49, "Bader": 2.55}, "dipole_moment_D": 0.4, "highest_filled_level_eV": -5.62, "orbital_gap_eV": 5.31, "zero_point_energy_kJ_per_mol": 1094.8, "entropy_at_298_K_J_per_mol_K": 695, "strongest_harmonic_infrared_bands_[cm⁻¹,km/mol]": [[1008, 240], [1304, 482], [2980, 506], [3046, 164], [3129, 189]], "atoms_Å": "W 0.000 0.000 0.000; C 1.493 2.528 2.375; C 2.167 1.233 1.928; C 2.555 0.401 3.151; C 3.411 1.552 1.100; N 1.265 0.466 1.126; H 0.586 2.307 2.940; H 1.217 3.128 1.507; H 2.163 3.117 3.006; H 3.024 -0.534 2.841; H 3.257 0.948 3.785; H 1.669 0.161 3.742; H 3.137 2.134 0.218; H 3.892 0.632 0.765; H 4.131 2.126 1.688; C -0.203 3.460 -1.581; C -1.376 2.621 -1.078; C -2.001 3.277 0.153; C -2.425 2.484 -2.182; N -0.910 1.314 -0.729; H 0.555 3.554 -0.801; H 0.259 2.984 -2.448; H -0.535 4.460 -1.868; H -2.827 2.670 0.525; H -1.260 3.369 0.948; H -2.381 4.272 -0.090; H -1.991 2.006 -3.062; H -2.809 3.464 -2.475; H -3.261 1.874 -1.837; C 2.085 -1.734 -1.318; N 0.862 -0.980 -1.463; C 0.359 -1.026 -2.816; H 2.856 -1.365 -2.009; H 2.470 -1.651 -0.302; H 1.926 -2.798 -1.539; H 1.110 -0.649 -3.525; H -0.539 -0.420 -2.914; H 0.114 -2.055 -3.115; C -0.930 -1.903 2.150; N -1.274 -1.114 0.990; C -2.674 -1.231 0.655; H 0.119 -1.769 2.410; H -1.106 -2.972 1.970; H -1.540 -1.610 3.016; H -2.921 -0.597 -0.194; H -3.305 -0.933 1.504; H -2.937 -2.267 0.399"}}, {"species": "HF", "name": "hydrogen fluoride", "formula": "HF", "smiles": "F", "spin": "singlet"}, {"species": "W(NtBu)2F(NMe2)", "name": "bis(tert-butylimido)(dimethylamido)fluorotungsten", "formula": "C10H24FN3W", "spin": "singlet", "starts_relaxed": {"by the learned potential": 40, "by DFT, until clearly higher": 2}, "in_PBE0-D3(BJ)": {"bonds_to_the_centre": [{"ligand": "NtBu", "count": 2, "distances_Å": {"W–N": 1.747}, "bond_order": 1.84, "relaxed_force_constant_N_per_m": 758, "ligand's_intrinsic_charge_e": -0.42}, {"ligand": "F", "count": 1, "distances_Å": {"W–F": 1.891}, "bond_order": 0.63, "relaxed_force_constant_N_per_m": 401, "ligand's_intrinsic_charge_e": -0.54}, {"ligand": "NMe2", "count": 1, "distances_Å": {"W–N": 1.94}, "bond_order": 0.98, "relaxed_force_constant_N_per_m": 407, "ligand's_intrinsic_charge_e": -0.23}], "angles_degrees": {"F–W–N": [110, 112], "N–W–N": [106, 113]}, "centre's_charge_e": {"intrinsic": 1.61, "Bader": 2.64}, "dipole_moment_D": 2.87, "highest_filled_level_eV": -6.52, "orbital_gap_eV": 6.16, "zero_point_energy_kJ_per_mol": 887.1, "entropy_at_298_K_J_per_mol_K": 622, "strongest_harmonic_infrared_bands_[cm⁻¹,km/mol]": [[1017, 145], [1305, 508], [2997, 171], [3048, 217], [3135, 212]], "atoms_Å": "W 0.000 0.000 0.000; C -2.565 0.247 -2.879; C -2.824 0.130 -1.378; C -3.775 1.237 -0.926; C -3.422 -1.236 -1.051; N -1.582 0.291 -0.681; H -2.118 1.214 -3.113; H -1.878 -0.535 -3.208; H -3.498 0.149 -3.438; H -3.343 2.217 -1.133; H -3.963 1.163 0.147; H -4.731 1.159 -1.449; H -2.749 -2.032 -1.370; H -4.380 -1.368 -1.557; H -3.581 -1.333 0.025; C 0.298 -3.002 -2.293; C 0.720 -2.946 -0.827; C 2.177 -3.387 -0.688; C -0.181 -3.848 0.015; N 0.607 -1.601 -0.347; H 0.924 -2.340 -2.894; H 0.393 -4.019 -2.682; H -0.740 -2.685 -2.402; H 2.828 -2.731 -1.268; H 2.490 -3.342 0.356; H 2.305 -4.411 -1.046; H 0.108 -3.799 1.066; H -0.106 -4.886 -0.317; H -1.221 -3.529 -0.068; F 1.219 1.294 -0.643; C -1.275 0.820 2.588; N -0.216 0.087 1.926; C 0.536 -0.727 2.857; H -1.838 1.416 1.873; H -0.860 1.491 3.348; H -1.967 0.131 3.091; H -0.123 -1.442 3.367; H 1.006 -0.100 3.623; H 1.317 -1.282 2.342"}}, {"species": "HNMe2", "name": "dimethylamine", "formula": "C2H7N", "smiles": "CNC", "spin": "singlet"}], "run_times": ["search over shapes, conformers and spins, with the learned potential OrbMol-v2, 4 runs (2 to 47 atoms): 10 to 889 s each on 4 vCPUs (AMD EPYC).", "PBE0-D3(BJ) relaxations and vibrations, in the DFT code (47 atoms): 489 s on 32 vCPUs (AMD EPYC).", "single points in four functionals, with PBE0's charges and bond orders, in the DFT code, 2 runs (47 to 49 atoms): 166 to 246 s each on 32 vCPUs (AMD EPYC).", "PBE0-D3(BJ) relaxations and vibrations, in the DFT code, 2 runs (2 to 10 atoms): 4 to 17 s each on 4 vCPUs (AMD EPYC).", "single points in four functionals, with PBE0's charges and bond orders, in the DFT code, 2 runs (2 to 10 atoms): 9 to 28 s each on 4 vCPUs (AMD EPYC).", "PBE0-D3(BJ) relaxations and vibrations, in the DFT code (39 atoms): 667 s on 16 vCPUs (AMD EPYC).", "single points in four functionals, with PBE0's charges and bond orders, in the DFT code (39 atoms): 217 s on 16 vCPUs (AMD EPYC).", "PBE0 single points without and with spin–orbit coupling, in the DFT code, 3 runs (39 to 49 atoms): 21 to 27 s each on 16 vCPUs (AMD EPYC).", "PBE0 single points without and with spin–orbit coupling, in the DFT code, 2 runs (2 to 10 atoms): 3 to 4 s each on 4 vCPUs (AMD EPYC).", "search for the saddle point, with the learned potential OrbMol-v2 (49 atoms): 2,371 s on 4 vCPUs (AMD EPYC).", "PBE0-D3(BJ) saddle search and vibrations, in the DFT code (49 atoms): 330 s on 32 vCPUs (AMD EPYC)."]}